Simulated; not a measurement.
{"formula": "Cu2CoSnS4", "space_group": "I-42m", "property": "surface energy and band edges", "of": {"face": "(1 0 1)", "termination": "half a plane of Sn, with S at 0.63 Å beneath it as cut"}, "method": {"name": "r²SCAN on a slab, with HSE06 for the band edges that are marked so", "program": "dft"}, "notes": ["Those differ slightly, which adds to the error of any difference between the runs, and can by itself fail a check.", "The cut leaves half of one plane on each side, and a face that ends in a whole plane can have very different values.", "The cut breaks 6.2 Cu–S (2.29 Å) and 6.2 Sn–S (2.45 Å) bonds per nm², for the two new faces together.", "The slab is bare and stoichiometric. A learned potential (PET-OMat) chose its cut and starting positions, from which r²SCAN relaxed it, with its middle held.", "The values leave out spin–orbit coupling.", "The remaining notes are on the crystal's structure and ground state.", "r²SCAN can choose the wrong magnetic order, or give one to a crystal that really has none."], "caution": "Some of these results are doubtful; see the notes after them.", "structure": {"cell": {"a": 5.382, "c": 10.712}, "sites": [["Cu", "4d", 0, 0.5, 0.25], ["Co", "2a", 0, 0, 0], ["Sn", "2b", 0, 0, 0.5], ["S", "8i", 0.2369, 0.2369, 0.1315]], "relaxed_in": "r²SCAN", "starting_structure": "a measured one from the Crystallography Open Database", "slab": {"atoms": 96, "thickness_A": 28.9, "surface_cell": {"a": 5.38, "b": 11.99, "gamma": 90.0}}}, "values": {"surface_energy_J_per_m2": null, "ionisation_energy_eV": null, "electron_affinity_eV": null}, "ground_state": {"method": "r²SCAN", "program": "dft", "energy_above_hull_meV_per_atom": 0, "magnetic_order": "antiferromagnetic"}, "notes_on_the_results": {"notes": ["The slab, or the cell that it's set against, may not have kept the crystal's state of spins and orbitals, since the slab has under a quarter of that cell's gap. So its figures are unreliable, and none is given as a value.", "The remaining notes are on the crystal's structure and ground state.", "Without a U, the gap in r²SCAN of a compound with moments on an open d shell can be several times too narrow."], "on_the_method": {"known_error": "None applies, since it gives no value."}}, "run_times": {"this_property": ["The learned potential PET-OMat, first guess at the structure, which DFT may not use (16 atoms): 11 s on 4 vCPUs (AMD EPYC).", "The learned potential PET-OMat, screening and relaxations of candidate slabs, 5 runs: from 47 s (at most 96 atoms, 1 face) to 5.3 min (at most 96 atoms, 12 faces) on 16 vCPUs, summing to 9.8 min.", "r²SCAN single point, 12 runs (spin-polarised): from 24 s (32 atoms, 6 k-points, cell with vacuum) to 9.9 min (48 atoms, 45 k-points, cell with vacuum) on 16 vCPUs, summing to 46 min.", "r²SCAN single point, 5 runs (spin-polarised, cell with vacuum): from 6.9 min to 12 min (both of those: 80 atoms, 45 k-points) on 32 vCPUs (AMD EPYC), summing to 48 min.", "r²SCAN single point, 2 runs (spin-polarised): 50 s (16 atoms, 126 k-points) and 2.9 min (32 atoms, 18 k-points, cell with vacuum) on 4 vCPUs.", "r²SCAN single point (16 atoms, 810 k-points, spin-polarised): 9 s on one H100 GPU.", "r²SCAN relaxation in a fixed cell, 6 runs (spin-polarised, cell with vacuum): from 37 s (32 atoms, 15 k-points, 5 steps) to 6.0 min (48 atoms, 18 k-points, 6 steps) on 16 vCPUs (AMD EPYC), summing to 15 min.", "r²SCAN single point with band energies, 2 runs (spin-polarised): 11 s (16 atoms, 64 k-points, bands at 1 k-point) and 2.6 min (48 atoms, 18 k-points, bands at 18 k-points, cell with vacuum) on 16 vCPUs (AMD EPYC).", "r²SCAN single point with band energies (16 atoms, 24 k-points, bands at 1 k-point, spin-polarised): 26 s on 4 vCPUs (AMD EPYC).", "HSE06 single point with band energies (16 atoms, 24 k-points, bands at 7 k-points, spin-polarised): 1.9 min on 16 vCPUs (AMD EPYC).", "HSE06 single point (32 atoms, 6 k-points, spin-polarised, cell with vacuum): 41 min on 16 vCPUs (AMD EPYC).", "HSE06 single point (48 atoms, 8 k-points, spin-polarised, cell with vacuum): 7.2 h on 32 vCPUs (AMD EPYC).", "r²SCAN relaxation in a fixed cell, 2 runs (80 atoms, 18 k-points, spin-polarised, cell with vacuum, 4 steps): 3.2 to 4.2 h each on 16 vCPUs (AMD EPYC).", "HSE06 single point, 3 runs (spin-polarised, cell with vacuum): from 8.1 min (32 atoms, 16 k-points) to 27 min (64 atoms, 8 k-points) on 16 vCPUs (AMD EPYC), summing to 53 min.", "HSE06 single point (64 atoms, 8 k-points, spin-polarised, cell with vacuum): 12 min on 32 vCPUs (AMD EPYC).", "HSE06 single point, with its SCF unconverged (48 atoms, 8 k-points, spin-polarised, cell with vacuum): 8.7 min on 32 vCPUs (AMD EPYC).", "r²SCAN single point, 15 runs (spin-polarised): from 25 s (16 atoms, 120 k-points) to 11 min (64 atoms, 54 k-points, cell with vacuum) on 16 vCPUs (AMD EPYC), summing to 68 min.", "r²SCAN single point, 3 runs (96 atoms, spin-polarised, cell with vacuum): from 10 min to 19 min (both of those: 54 k-points) on 32 vCPUs, summing to 44 min.", "r²SCAN relaxation in a fixed cell, 7 runs (spin-polarised, cell with vacuum): from 1.7 min (32 atoms, 20 k-points, 5 steps) to 7.3 min (64 atoms, 24 k-points, 5 steps) on 16 vCPUs (AMD EPYC), summing to 32 min.", "r²SCAN relaxation in a fixed cell, 2 runs (96 atoms, spin-polarised, cell with vacuum, 6 steps): 7.6 min (28 k-points) and 8.3 min (24 k-points) on 32 vCPUs (AMD EPYC).", "Together these used 490 vCPU-hours and 9 s of an H100.", "These runs were for 7 cuts of its faces together."]}}